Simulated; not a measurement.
{"series": "A free film of a compound in the phase monoclinic (P2₁/c) with (011) faces, 6 layers of cations thick, at its crystal's own lattice, bare", "what_changes": "the compound", "about": "These values are gathered from the members' own records, and the series may have further members that aren't given here. A pair of members is compared in the methods that have both. The methods disagree on it if two put it in opposite orders, each by more than any stated margin, and it's otherwise too close to tell if one is within that margin. Signs are counted likewise. A percentage is null where the mean size is within the margin. Agreement between methods doesn't show that they're right.", "quantities": [{"quantity": "the mean surface energy of its two faces, in J/m²", "methods_and_checks": ["Single points, in VASP unless another code is named, on r²SCAN+rVV10 structures that the learned potential PET-MAD searched, at 0 K with static nuclei. One-shot HSE06 is HSE06's energy and levels on r²SCAN+rVV10's orbitals, without self-consistency. r²SCAN+rVV10's bare surface energies, as means over Wulff shapes, against 17 measured on oxides, nearly all by calorimetry on powders: 28% off on average (our mark is 25%), and 7 are too large in size; the changes between them are 79% off (mark 50%), and 37 of 49 go the right way. This missed our marks. The measurements disagree too: monoclinic ZrO2 has 3.45 J/m² by its heat of solution (Radha et al., 2009), and 1.93 by that of adsorbing water (Drazin and Castro, 2015). r²SCAN+rVV10's shifts of the outer atoms, against 18 from diffraction on TiO2, Al2O3, MgO and ZnO: 64% off on average (our mark is 40%), and 12 are too large in size; 16 of 18 have the right sign. This missed our marks. A search with twice the effort, from another seed, found a lower form, by over 0.02 J/m², in 0 of 40 bare films that keep their phase. The largest gain was 0.00 J/m², or 0% of their mean surface energy. The records give the forms so found, but a film with no such start may have missed as much."], "members": [{"member": "HfO2", "r²SCAN+rVV10": 1.977, "r²SCAN": 1.747, "PBEsol": 1.629, "LDA": 1.826, "one-shot HSE06": 1.609, "HSE06": 1.604}, {"member": "ZrO2", "r²SCAN+rVV10": 1.795, "r²SCAN": 1.584, "PBEsol": 1.485, "LDA": 1.684, "one-shot HSE06": 1.481, "HSE06": 1.481, "PBEsol in Quantum ESPRESSO": 1.498}, {"member": "Hf0.5Zr0.5O2", "r²SCAN+rVV10": 1.882, "r²SCAN": 1.661, "PBEsol": 1.554, "LDA": 1.752, "one-shot HSE06": 1.542, "HSE06": 1.54}], "agreement": {"margin": 0.02, "all methods": {"on_each_member's_sign": {"agree": 3, "disagree": 0}, "on_each_pair's_order": {"agree": 3, "disagree": 0}}, "r²SCAN against r²SCAN+rVV10": {"on_each_member's_sign": {"agree": 3, "disagree": 0}, "on_each_pair's_order": {"agree": 3, "disagree": 0}, "mean_difference": -0.221, "mean_absolute_difference_as_percent_of_the_mean_size": 11.7, "mean_absolute_difference_in_changes_between_members_as_percent_of_their_mean_size": 10.4}, "PBEsol against r²SCAN+rVV10": {"on_each_member's_sign": {"agree": 3, "disagree": 0}, "on_each_pair's_order": {"agree": 3, "disagree": 0}, "mean_difference": -0.329, "mean_absolute_difference_as_percent_of_the_mean_size": 17.4, "mean_absolute_difference_in_changes_between_members_as_percent_of_their_mean_size": 20.9}, "LDA against r²SCAN+rVV10": {"on_each_member's_sign": {"agree": 3, "disagree": 0}, "on_each_pair's_order": {"agree": 3, "disagree": 0}, "mean_difference": -0.131, "mean_absolute_difference_as_percent_of_the_mean_size": 6.9, "mean_absolute_difference_in_changes_between_members_as_percent_of_their_mean_size": 22.0}, "one-shot HSE06 against r²SCAN+rVV10": {"on_each_member's_sign": {"agree": 3, "disagree": 0}, "on_each_pair's_order": {"agree": 3, "disagree": 0}, "mean_difference": -0.341, "mean_absolute_difference_as_percent_of_the_mean_size": 18.1, "mean_absolute_difference_in_changes_between_members_as_percent_of_their_mean_size": 29.7}, "HSE06 against r²SCAN+rVV10": {"on_each_member's_sign": {"agree": 3, "disagree": 0}, "on_each_pair's_order": {"agree": 3, "disagree": 0}, "mean_difference": -0.343, "mean_absolute_difference_as_percent_of_the_mean_size": 18.2, "mean_absolute_difference_in_changes_between_members_as_percent_of_their_mean_size": 32.4}}}, {"quantity": "the film's energy over the compound's usual crystal, in meV per cation", "methods_and_checks": ["Single points, in VASP unless another code is named, on r²SCAN+rVV10 structures that the learned potential PET-MAD searched, at 0 K with static nuclei. One-shot HSE06 is HSE06's energy and levels on r²SCAN+rVV10's orbitals, without self-consistency. r²SCAN+rVV10's bare surface energies, as means over Wulff shapes, against 17 measured on oxides, nearly all by calorimetry on powders: 28% off on average (our mark is 25%), and 7 are too large in size; the changes between them are 79% off (mark 50%), and 37 of 49 go the right way. This missed our marks. The measurements disagree too: monoclinic ZrO2 has 3.45 J/m² by its heat of solution (Radha et al., 2009), and 1.93 by that of adsorbing water (Drazin and Castro, 2015). r²SCAN+rVV10's shifts of the outer atoms, against 18 from diffraction on TiO2, Al2O3, MgO and ZnO: 64% off on average (our mark is 40%), and 12 are too large in size; 16 of 18 have the right sign. This missed our marks. A search with twice the effort, from another seed, found a lower form, by over 0.02 J/m², in 0 of 40 bare films that keep their phase. The largest gain was 0.00 J/m², or 0% of their mean surface energy. The records give the forms so found, but a film with no such start may have missed as much."], "members": [{"member": "HfO2", "r²SCAN+rVV10": 766.7, "r²SCAN": 677.3, "PBEsol": 631.6, "LDA": 707.9, "one-shot HSE06": 623.9, "HSE06": 621.9}, {"member": "ZrO2", "r²SCAN+rVV10": 708.4, "r²SCAN": 625.0, "PBEsol": 586.1, "LDA": 664.5, "one-shot HSE06": 584.5, "HSE06": 584.4}, {"member": "Hf0.5Zr0.5O2", "r²SCAN+rVV10": 735.9, "r²SCAN": 649.6, "PBEsol": 607.6, "LDA": 685.3, "one-shot HSE06": 603.1, "HSE06": 602.1}], "agreement": {"margin": 3.0, "all methods": {"on_each_member's_sign": {"agree": 3, "disagree": 0}, "on_each_pair's_order": {"agree": 3, "disagree": 0}}, "r²SCAN against r²SCAN+rVV10": {"on_each_member's_sign": {"agree": 3, "disagree": 0}, "on_each_pair's_order": {"agree": 3, "disagree": 0}, "mean_difference": -86.4, "mean_absolute_difference_as_percent_of_the_mean_size": 11.7, "mean_absolute_difference_in_changes_between_members_as_percent_of_their_mean_size": 10.3}, "PBEsol against r²SCAN+rVV10": {"on_each_member's_sign": {"agree": 3, "disagree": 0}, "on_each_pair's_order": {"agree": 3, "disagree": 0}, "mean_difference": -129.0, "mean_absolute_difference_as_percent_of_the_mean_size": 17.4, "mean_absolute_difference_in_changes_between_members_as_percent_of_their_mean_size": 22.0}, "LDA against r²SCAN+rVV10": {"on_each_member's_sign": {"agree": 3, "disagree": 0}, "on_each_pair's_order": {"agree": 3, "disagree": 0}, "mean_difference": -51.1, "mean_absolute_difference_as_percent_of_the_mean_size": 6.9, "mean_absolute_difference_in_changes_between_members_as_percent_of_their_mean_size": 25.6}, "one-shot HSE06 against r²SCAN+rVV10": {"on_each_member's_sign": {"agree": 3, "disagree": 0}, "on_each_pair's_order": {"agree": 3, "disagree": 0}, "mean_difference": -133.0, "mean_absolute_difference_as_percent_of_the_mean_size": 18.1, "mean_absolute_difference_in_changes_between_members_as_percent_of_their_mean_size": 32.4}, "HSE06 against r²SCAN+rVV10": {"on_each_member's_sign": {"agree": 3, "disagree": 0}, "on_each_pair's_order": {"agree": 3, "disagree": 0}, "mean_difference": -134.0, "mean_absolute_difference_as_percent_of_the_mean_size": 18.2, "mean_absolute_difference_in_changes_between_members_as_percent_of_their_mean_size": 35.7}}}, {"quantity": "the film's gap, in eV", "methods_and_checks": ["Single points, in VASP unless another code is named, on r²SCAN+rVV10 structures that the learned potential PET-MAD searched, at 0 K with static nuclei. One-shot HSE06 is HSE06's energy and levels on r²SCAN+rVV10's orbitals, without self-consistency. The crystals' ionisation energies in HSE06, one-shot or self-consistent, against 9 from photoemission on oxides and GaN: 7% off on average (our mark is 10%), and 3 are too large in size; the changes between them are 71% off (mark 50%), and 24 of 27 go the right way. This missed our marks. A search with twice the effort, from another seed, found a lower form, by over 0.02 J/m², in 0 of 40 bare films that keep their phase. The largest gain was 0.00 J/m², or 0% of their mean surface energy. The records give the forms so found, but a film with no such start may have missed as much. One-shot gaps are wider than self-consistent ones by 10% in TiO2, 32% in CeO2, and within 5% of them in our other compounds that had both."], "members": [{"member": "HfO2", "r²SCAN+rVV10": 4.45, "one-shot HSE06": 5.46, "HSE06": 5.32}, {"member": "ZrO2", "r²SCAN+rVV10": 4.2, "one-shot HSE06": 5.38, "HSE06": 5.28}, {"member": "Hf0.5Zr0.5O2", "r²SCAN+rVV10": 4.21, "one-shot HSE06": 5.4, "HSE06": 5.27}], "agreement": {"margin": 0.05, "all methods": {"on_each_member's_sign": {"agree": 3, "disagree": 0}, "on_each_pair's_order": {"agree": 0, "disagree": 0, "too_close_to_tell": 3}}, "one-shot HSE06 against r²SCAN+rVV10": {"on_each_member's_sign": {"agree": 3, "disagree": 0}, "on_each_pair's_order": {"agree": 2, "disagree": 0, "too_close_to_tell": 1}, "mean_difference": 1.13, "mean_absolute_difference_as_percent_of_the_mean_size": 26.3, "mean_absolute_difference_in_changes_between_members_as_percent_of_their_mean_size": 72.0}, "HSE06 against r²SCAN+rVV10": {"on_each_member's_sign": {"agree": 3, "disagree": 0}, "on_each_pair's_order": {"agree": 0, "disagree": 0, "too_close_to_tell": 3}, "mean_difference": 1.0, "mean_absolute_difference_as_percent_of_the_mean_size": 23.4, "mean_absolute_difference_in_changes_between_members_as_percent_of_their_mean_size": 84.0}}}, {"quantity": "the crystal's ionisation energy through the film's faces, as their mean, in eV", "methods_and_checks": ["Single points, in VASP unless another code is named, on r²SCAN+rVV10 structures that the learned potential PET-MAD searched, at 0 K with static nuclei. One-shot HSE06 is HSE06's energy and levels on r²SCAN+rVV10's orbitals, without self-consistency. The crystals' ionisation energies in HSE06, one-shot or self-consistent, against 9 from photoemission on oxides and GaN: 7% off on average (our mark is 10%), and 3 are too large in size; the changes between them are 71% off (mark 50%), and 24 of 27 go the right way. This missed our marks. A search with twice the effort, from another seed, found a lower form, by over 0.02 J/m², in 0 of 40 bare films that keep their phase. The largest gain was 0.00 J/m², or 0% of their mean surface energy. The records give the forms so found, but a film with no such start may have missed as much. One-shot gaps are wider than self-consistent ones by 10% in TiO2, 32% in CeO2, and within 5% of them in our other compounds that had both."], "members": [{"member": "HfO2", "r²SCAN+rVV10": 6.35, "one-shot HSE06": 7.09, "HSE06": 7.01}, {"member": "ZrO2", "r²SCAN+rVV10": 6.28, "one-shot HSE06": 7.0, "HSE06": 6.92}, {"member": "Hf0.5Zr0.5O2", "r²SCAN+rVV10": 6.31, "one-shot HSE06": 7.04, "HSE06": 6.96}], "agreement": {"margin": 0.05, "all methods": {"on_each_member's_sign": {"agree": 3, "disagree": 0}, "on_each_pair's_order": {"agree": 1, "disagree": 0, "too_close_to_tell": 2}}, "one-shot HSE06 against r²SCAN+rVV10": {"on_each_member's_sign": {"agree": 3, "disagree": 0}, "on_each_pair's_order": {"agree": 1, "disagree": 0, "too_close_to_tell": 2}, "mean_difference": 0.73, "mean_absolute_difference_as_percent_of_the_mean_size": 11.6, "mean_absolute_difference_in_changes_between_members_as_percent_of_their_mean_size": null}, "HSE06 against r²SCAN+rVV10": {"on_each_member's_sign": {"agree": 3, "disagree": 0}, "on_each_pair's_order": {"agree": 1, "disagree": 0, "too_close_to_tell": 2}, "mean_difference": 0.65, "mean_absolute_difference_as_percent_of_the_mean_size": 10.3, "mean_absolute_difference_in_changes_between_members_as_percent_of_their_mean_size": null}}}, {"quantity": "the mean surface stress, in N/m", "methods_and_checks": ["Single points, in VASP unless another code is named, on r²SCAN+rVV10 structures that the learned potential PET-MAD searched, at 0 K with static nuclei. One-shot HSE06 is HSE06's energy and levels on r²SCAN+rVV10's orbitals, without self-consistency. It hasn't been checked against measurements. A search with twice the effort, from another seed, found a lower form, by over 0.02 J/m², in 0 of 40 bare films that keep their phase. The largest gain was 0.00 J/m², or 0% of their mean surface energy. The records give the forms so found, but a film with no such start may have missed as much."], "members": [{"member": "HfO2", "r²SCAN+rVV10": 0.04}, {"member": "ZrO2", "r²SCAN+rVV10": 0.25}, {"member": "Hf0.5Zr0.5O2", "r²SCAN+rVV10": 0.17}]}]}